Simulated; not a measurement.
{"formula": "CuMnSnS4", "space_group": "Imma", "property": "band gap", "method": {"name": "HSE06, without phonons or spin–orbit coupling", "program": "dft", "known_error": "In our tests HSE06 and r²SCAN disagreed on which magnets are half-metals, as on Co₂MnSi and Co₂FeSi, and we have no test of one spin's gap against measurement."}, "notes": ["HSE06 exaggerates a metal's splitting of the spins, and can make a half-metal of one that really has no such gap, or no moments.", "The calculation keeps the crystal's symmetry, so it could miss a gap that needs orbitals or charges to order, or atoms to pair.", "The remaining notes are on the crystal's structure and ground state.", "Without a U, r²SCAN can turn an insulating sulfide or selenide with moments into a metal, as r²SCAN did GaV₄S₈ in our tests, though most such metals had no gap in HSE06 either.", "r²SCAN can give a metal moments that are too large, or that the real one lacks, and can choose the wrong order."], "structure": {"cell": {"a": 7.166, "b": 7.311, "c": 10.295}, "sites": [["Cu", "4e", 0, 0.25, 0.6369], ["Mn", "4c", 0.25, 0.25, 0.25], ["Sn", "4a", 0, 0, 0], ["S", "8h", 0, 0.0164, 0.248], ["S", "8i", 0.2494, 0.25, 0.4942]], "relaxed_in": "r²SCAN", "starting_structure": "a calculated one from the Alexandria database"}, "values": {"band_gap_eV": 0.0, "gap_of_one_spin_eV": 1.28}, "ground_state": {"method": "r²SCAN", "program": "dft", "energy_above_hull_meV_per_atom": 3, "band_gap_eV": 0.0, "band_gap_with_spin_orbit_eV": 0.0, "magnetic_order": "ferromagnetic"}, "notes_on_the_results": {"notes": ["It is a half-metal in HSE06: the minority spin has a gap of 1.28 eV, with the Fermi level about 0.7 eV above the gap's lower edge.", "In r²SCAN it isn't a half-metal."]}, "run_times": {"this_property": ["HSE06 single point with band energies (14 atoms, 4×4×4 k-mesh, bands at 6 k-points, spin-polarised): 6.6 min on 16 vCPUs (AMD EPYC).", "HSE06 single point with band energies (14 atoms, 4×4×4 k-mesh, bands at 6 k-points, spin-polarised): 5.2 min on 32 vCPUs (AMD EPYC).", "PBEsol+U single point, 2 runs (14 atoms, 2×2×2 k-mesh, spin-polarised): 8 to 9 s each on 4 vCPUs (AMD EPYC).", "PBEsol+U search for the lowest filling of the orbitals (14 atoms, 2×2×2 k-mesh, spin-polarised, light settings): 12 s on 4 vCPUs (AMD EPYC).", "Together these used 4.6 vCPU-hours."]}}